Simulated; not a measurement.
{"property": "XPS core-level shifts at a defect", "host": "bixbyite In₂O₃", "formula": "In2O3", "space_group": "Ia-3", "defect": "Si on a site of In next to an interstitial O", "symbol": "Si_In–O_i(-1)", "charge": -1, "series": ["Core-level shifts of Si in bixbyite In₂O₃", "Core-level shifts of the host's atoms around a guest on a site of In next to an interstitial O in bixbyite In₂O₃"], "method": "Every value is calculated by DFT, and not measured, in the plane-wave PAW program VASP 6.6.1. The cell has 160 sites, on a lattice from r²SCAN in our DFT code, with one mean-value k-point, a cutoff of 410 eV and the PAW files In_d, O and Si_GW. The start is the lowest state of this charge in an earlier search of many sites, shapes and spins, in r²SCAN and HSE06. Its relaxation is in the meta-GGA r²SCAN, as a closed shell. That state's bonds, charges and core levels are used to choose at most three atoms, within 5.5 Å of the defect. On that structure, r²SCAN, the screened hybrid HSE06 and the GGA PBEsol give each one's binding energy as the difference of two total energies (ΔSCF), without and with a whole core hole. Its electron leaves the cell, the valence electrons relax, and the atoms and the other core electrons are held. The hole has no spin, and there is no spin–orbit coupling. Such an energy holds a constant of the PAW file, so only its shift is given, from a reference in the same supercell. Our own code aligns each cell with the perfect one by its far atoms' core levels, and takes out the potential of a charged defect's images, as Kumagai and Oba's point charges (Phys. Rev. B 89, 195205) in the crystal's calculated static permittivity. Bader charges are from critic2, with the smooth valence density summed in the whole density's basins, so they can differ from all-electron ones. The warm-ups start from neutral atoms' density, which in a charged cell draws a harmless warning from VASP's mixer (BRMIX).", "definitions": "A positive shift is to a higher binding energy. It's that between two peaks of one sample, with one Fermi level, in the limit of few defects. A defect that moves the Fermi level also moves all the peaks together, which isn't counted. A charged defect's own potential is counted, with no screening by free carriers or by a nearby defect of the other sign. The initial-state part is from the Kohn–Sham core level in the ground state, and the screening part is the rest, which is negative where the electrons screen the hole better than at the reference. The final state is the one that an SCF with a closed shell reached, and there are no satellites, widths or intensities. Few atoms lie beside a dilute defect, so a shift doesn't show that its peak could be seen. A small v is a vacancy.", "lab_check": "This method missed its lab check, whose mark was a mean miss of 25%. On 36 shifts of a host's atom with one or two known bonds changed, r²SCAN's mean miss was 0.63 eV, or 56% of the measured shifts' mean size (59% in HSE06 and 52% in PBEsol). Of the 34 that were measured at 0.3 eV or more, it gave 33 the right sign and 1 almost no shift, but it gave the smaller shift of Si–H in silicon the wrong sign. All are lines of O, C, Si, Ge or As, so no metal's line was checked, and none was measured at a lone defect in a bulk crystal. They are of the same bond at a surface, at an interface or in a film, where its strain, screening and charge differ. Our shift was too large in 13 of the 14 where our defect was charged (mostly O–H), and too small in 15 of the 22 where it was neutral. On 6 shifts between two forms of a guest, mostly in heavily doped or implanted samples, r²SCAN's mean miss was 2.55 eV (89%), with every sign right. Most of that miss is from two shifts in SiO₂ between forms of opposite charge, which it made about 2.5 times too large.", "known_error": "In our tests in r²SCAN, a cell about twice as large moved 35 shifts at 16 charged defects by a mean 0.02 eV (1.5% of their mean size) and at most 0.08, and 12 shifts at 6 neutral ones by a mean 0.04 eV (6%) and at most 0.15, at a deep defect in silicon. A cutoff of 600 eV with harder PAW files for the light elements moved 20 shifts by a mean 0.01 eV (0.7%). Like atoms' core levels in the perfect cells differ by up to 0.04 eV, and mostly by under 0.01, so a shift of under 0.1 eV means little. Searching 61 defects again, with three times the random moves, found a lower state at 7 of their 183 stable charges (4%).", "notes": ["In our tests on a few gas molecules, the frozen core of this PAW file for Si made Si 2p shifts about 10% larger than all-electron ΔSCF's in PySCF with bonds to F or Cl, and about 20% with bonds to O."], "lines": [{"line": "Si 2p", "atom": "Si1", "which": "the defect's own Si", "neighbours_in_r²SCAN": "4 O at 1.63 to 1.67 Å", "Bader_charge_in_r²SCAN_e": 3.16, "against": "the line of Si_In(+1) in the same crystal", "shift_eV": {"r²SCAN": -1.38, "HSE06": -1.4, "PBEsol": -1.34}, "agreement_between_methods": "The three methods agree on the sign. They span 0.06 eV, or 4% of their mean size.", "parts_in_r²SCAN_eV": {"initial_state": -1.77, "screening": 0.39}, "alignment_and_images_included_in_r²SCAN_eV": -0.5, "reference_sites_in_r²SCAN": [{"neighbours": "6 O at 1.86 Å", "Bader_charge_e": 3.18}]}, {"line": "O 1s", "atom": "O2", "which": "part of the defect itself, on no site of O's own or sharing one", "neighbours_in_r²SCAN": "1 Si at 1.63 Å and 3 In at 2.15 to 2.37 Å", "Bader_charge_in_r²SCAN_e": -1.47, "against": "the line of O in the perfect crystal", "shift_eV": {"r²SCAN": -0.05, "HSE06": -0.04, "PBEsol": -0.07}, "agreement_between_methods": "The three methods agree that it's within 0.1 eV of zero. They span 0.03 eV.", "parts_in_r²SCAN_eV": {"initial_state": -0.76, "screening": 0.71}, "alignment_and_images_included_in_r²SCAN_eV": -0.28, "reference_sites_in_r²SCAN": [{"neighbours": "4 In at 2.13 to 2.23 Å", "Bader_charge_e": -1.29}]}, {"line": "O 1s", "atom": "O13", "which": "of the O at and around the defect, the one with the largest initial-state shift, which is on or near a site of its own, 3.1 Å from the nearest part of the defect", "neighbours_in_r²SCAN": "3 In at 2.07 to 2.10 Å and 1 O at 2.68 Å", "Bader_charge_in_r²SCAN_e": -1.27, "against": "the line of O in the perfect crystal", "shift_eV": {"r²SCAN": -1.07, "HSE06": -1.1, "PBEsol": -1.03}, "agreement_between_methods": "The three methods agree on the sign. They span 0.07 eV, or 7% of their mean size.", "parts_in_r²SCAN_eV": {"initial_state": -1.19, "screening": 0.12}, "alignment_and_images_included_in_r²SCAN_eV": -0.26, "reference_sites_in_r²SCAN": [{"neighbours": "4 In at 2.13 to 2.23 Å", "Bader_charge_e": -1.29}]}], "structure_in_r²SCAN": {"shape": "One Si lies 0.86 Å from a 6-fold site of In, with 4 O at 1.63 to 1.67 Å. One O lies between the sites, with 1 Si at 1.63 Å, 3 In at 2.15 to 2.37 Å and 6 O at 2.43 to 2.61 Å. Those two atoms are 1.63 Å apart. Of the host's other atoms, these have drawn apart: In–O from 2.21 to 3.03 Å. The site of In that holds Si is of kind 2 of 2, which has 6 O at 2.13 to 2.23 Å in the perfect crystal.", "largest_force_eV_per_Å": 0.04, "nearest_and_most_shifted_atoms": {"columns": "atom, x, y and z (Å from the defect's middle), Bader charge (e), and initial-state shift (eV; In 3d, O 1s and Si 2p) from its own site in the perfect crystal, or for one of the defect's own atoms from its reference", "rows": ["Si1 0.483 0.561 -0.336 +3.16 -1.77", "O2 -0.483 -0.561 0.336 -1.47 -0.76", "O3 0.061 0.434 -1.916 -1.49 -0.33", "O4 -0.192 1.943 0.285 -1.50 +0.12", "O5 1.871 0.050 0.435 -1.50 -0.18", "In6 -1.846 -1.687 -0.884 +1.95 -0.31", "In7 0.615 -1.906 1.741 +1.94 +0.08", "In8 -1.721 0.816 1.816 +1.95 +0.14", "O9 -0.932 -2.997 0.507 -1.28 -0.65", "O10 -2.976 -0.541 0.546 -1.28 -0.51", "O11 -0.266 -0.403 2.938 -1.28 -0.26", "O12 2.600 -0.679 -2.168 -1.27 -1.17", "O13 2.520 2.717 0.681 -1.27 -1.19", "O14 2.081 2.457 -2.415 -1.25 -1.18", "O15 -0.358 -2.646 -2.216 -1.29 -0.14", "In16 0.859 -1.189 -3.224 +1.94 -0.46", "In17 3.329 0.993 -3.227 +1.94 -0.66", "In18 3.307 3.515 -1.065 +1.93 -0.69"]}, "references": {"Si_In(+1)": "One Si lies on a 6-fold site of In, with 6 O at 1.86 Å. The site of In that holds Si is of kind 1 of 2, which has 6 O at 2.18 Å in the perfect crystal."}, "primitive_cell_Å": ["5.0785 5.0785 5.0785", "5.0785 -5.0785 -5.0785", "-5.0785 5.0785 -5.0785"], "supercell_matrix": [[-1, 1, 0], [-1, -1, -2], [-1, -2, -1]], "nearest_image_Å": 14.4}, "run_times": ["r²SCAN relaxation in VASP, with core levels and a triplet's single point, 2 runs (160 to 161 atoms): 1,347 to 1,958 s each on 16 vCPUs (AMD EPYC).", "r²SCAN relaxation of the perfect cell in VASP, with core levels and Bader charges (160 atoms): 545 s on 16 vCPUs (AMD EPYC).", "r²SCAN single point in VASP, and its Bader charges in critic2, 3 runs (160 to 161 atoms): 360 to 965 s each on 16 vCPUs (AMD EPYC).", "r²SCAN single points without a core hole and with each, in VASP, from a semilocal warm-up, 3 runs (160 to 161 atoms): 712 to 1,781 s each on 16 vCPUs (AMD EPYC, Intel Xeon).", "HSE06 single point without a core hole, in VASP, from a semilocal warm-up, 3 runs (160 to 161 atoms): 1,614 to 2,853 s each on 16 vCPUs (AMD EPYC, Intel Xeon).", "HSE06 single point with a core hole, in VASP, from a semilocal warm-up, 5 runs (160 to 161 atoms): 1,345 to 2,932 s each on 16 vCPUs (AMD EPYC, Intel Xeon).", "PBEsol single points without a core hole and with each, in VASP, from a semilocal warm-up, 3 runs (160 to 161 atoms): 420 to 1,045 s each on 16 vCPUs (AMD EPYC, Intel Xeon).", "PBEsol single point without a core hole, in VASP, from a semilocal warm-up (160 atoms): 215 s on 16 vCPUs (AMD EPYC)."]}